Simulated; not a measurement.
{"formula": "MnPuI6", "space_group": "P-31m", "property": "Bader charges", "method": {"name": "r²SCAN+U+rVV10 (U = 1.7 eV on Mn), with Bader's analysis of the density", "program": "our DFT code", "known_error": "In our tests on over 100 crystals, our DFT code's and VASP's mean charges of an element differed by 0.01 e in the median, and by about 0.3 e at most, in perchlorates, where our DFT code's match a calculation with all the electrons."}, "notes": ["A Bader charge is not an oxidation state: in a salt it's usually smaller, and in an alloy it also counts how the atoms share the space.", "Our own script averages the atoms' charges, and gives any maximum of the density on a bond between two like atoms of a non-metal or metalloid to those atoms.", "The values leave out spin–orbit coupling.", "The remaining notes are on the crystal's structure and ground state.", "A partly filled 5f shell has several states in r²SCAN, and a calculation can end in one that is up to 0.1 eV per atom above the lowest, with another gap and another ranking of the magnetic orders.", "r²SCAN puts the filled 5f levels of plutonium too high and the empty ones too low, so the real gap may be much wider than r²SCAN's, as it was by 1.5 to 2 eV in our tests of three dioxides.", "r²SCAN+U+rVV10 can choose the wrong magnetic order, or give one to a crystal that really has none."], "caution": "The crystal's structure or ground state is in some doubt; see the notes after the results.", "structure": {"cell": {"a": 7.2, "c": 7.199}, "sites": [["Mn", "1a", 0, 0, 0], ["Pu", "1b", 0, 0, 0.5], ["I", "6k", 0.325, 0, 0.2398]], "relaxed_in": "r²SCAN+U+rVV10 (U = 1.7 eV on Mn)", "starting_structure": "a calculated one from the Alexandria database"}, "values": {"mean_charges_e": {"Mn": 1.19, "Pu": 1.81, "I": -0.5}, "mean_basin_volumes_Å3": {"Mn": 13.4, "Pu": 20.8, "I": 47.8}}, "ground_state": {"method": "r²SCAN+U+rVV10", "program": "our DFT code", "energy_above_hull_meV_per_atom": 40, "magnetic_order": "antiferromagnetic", "kind_of_order_is_decided_in_this_method": false}, "notes_on_the_results": {"notes": ["The remaining notes are on the crystal's structure and ground state.", "The crystal's relaxation moved far from the starting structure.", "The crystal's relaxation began in space group C2/m with 8 atoms in the primitive cell, and ended within 0.03 Å of the higher symmetry of space group P-31m.", "The ground state's moments on plutonium are the spins alone, without the orbital moments that spin–orbit coupling brings. The real moments on plutonium, and their order, may be quite different, or they may vanish.", "The magnetic order is undecided, since the lowest states are too close to rank with confidence.", "The ground state's band edges weren't searched for again with spin–orbit coupling, so its gap with that may be too wide."]}, "run_times": {"this_property": ["Our DFT code, r²SCAN+U+rVV10 single point with Bader charges (16 atoms, 80 k-points, spin-polarised): 3.5 min on 16 vCPUs (Intel Xeon)."]}}